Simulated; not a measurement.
{"formula": "ZnSnSbAs", "space_group": "Cc", "property": "lattice thermal conductivity", "of": {"temperature_K": 600}, "method": {"name": "the phonons' Boltzmann equation with three-phonon, four-phonon and isotope scattering, and wave-like tunnelling between branches, on forces from r²SCAN+rVV10", "program": "The DFT code, phono3py 4.13 and FourPhonon 1.3, with our own scripts for the force constants", "known_error": "In our test of r²SCAN near 300 K on 44 crystals that are bonded in three dimensions, it lay typically 13% above single crystals' measured values and 50% above polycrystals', and one in ten was off by a factor of 2."}, "notes": ["Sb and As are ordered here on sites with like surroundings, over which a real sample may mix them at random. The conductivity is the ordered model's. Scattering by disorder is left out, so the disordered alloy's may be several times lower, above all where it mixes unlike masses.", "The conductivity is a mean over directions, for the perfect lattice as it is at 0 K, whether or not that survives to this temperature.", "The force constants were fitted to the forces in 178 randomly displaced supercells, without the long-range forces of Born charges, for which the crystal's gap in r²SCAN+rVV10 is too narrow.", "The strongest bonds set the cubic forces' share, which says little of a loosely held atom.", "The carriers' medians are weighted by the heat that each mode carries, and that of the free path needn't be the product of the other two. These medians follow whichever modes still carry the heat, so more scattering can raise them.", "Branches are counted from the lowest at each wavevector.", "The phonons' mesh has 1,458 wavevectors, and a listed mode's share of the heat is that of all its equivalent wavevectors together. The modes nearest Γ also stand for the longer waves that the mesh misses, so their shares, and those of the lowest frequencies, depend on the mesh. The four-phonon rates are sampled at random, so the lifetime and share of a mode that is scattered mostly that way can be far off.", "Tunnelling between branches is in the conductivity, and is left out of the shares of the heat and of the medians.", "The grains' walls are taken to scatter every phonon.", "Wavevectors q are in the reciprocal axes of the conventional cell.", "The values leave out spin–orbit coupling.", "The remaining notes are on the crystal's structure and ground state.", "The ground state's two gaps alone don't show whether spin–orbit coupling has inverted the bands.", "With spin–orbit coupling a gap in r²SCAN+rVV10 is usually too narrow, unless the bands are inverted, so it needn't be nearer the real one than the gap without."], "caution": "The crystal's structure or ground state is in some doubt; see the notes after the results.", "structure": {"cell": {"a": 8.575, "b": 8.574, "c": 7.418, "beta": 125.18}, "sites": [["Zn", "4a", 0, 0.1393, 0], ["Sn", "4a", 0.025, 0.3851, 0.5], ["Sb", "4a", 0.1249, 0.1114, 0.7507], ["As", "4a", 0.1498, 0.3632, 0.2494]], "relaxed_in": "r²SCAN+rVV10", "starting_structure": "a calculated one from the Open Quantum Materials Database"}, "values": {"conductivity_W_per_m_K": 5.4, "conductivity_by_axis_W_per_m_K": {"a": 5.3, "b": 5.2, "c": 5.6}, "principal_conductivities_W_per_m_K": [5.2, 5.3, 5.8], "isotopically_pure_conductivity_W_per_m_K": 5.5, "conductivity_in_100_nm_grains_W_per_m_K": 2.8, "frequency_below_which_heat_is_carried_in_100_nm_grains_cm-1": {"50%": 46, "90%": 105}, "percent_of_heat_by_the_lowest_three_branches_in_100_nm_grains": 59, "lattice_thermal_diffusivity_mm2_per_s": 3.7, "isochoric_heat_capacity_MJ_per_m3_K": 1.47, "heat_carriers": {"median_free_path_nm": 110, "median_speed_km_per_s": 2.1, "median_lifetime_ps": 45, "percent_of_heat_capacity_that_carries_half_the_heat": 0.72}, "frequency_below_which_heat_is_carried_cm-1": {"50%": 32, "90%": 86}, "percent_of_heat_by_frequency_cm-1": {"0 to 20": 19, "20 to 40": 42, "40 to 60": 19, "60 to 80": 8, "80 to 100": 5, "100 to 120": 3, "over 120": 3}, "percent_of_heat_by_branch": {"1": 28, "2": 26, "3": 23, "4": 2, "5": 2, "6": 3, "7 to 24": 16}, "modes_that_carry_the_most_heat": [{"branch": 3, "at": "q = (0, 1/9, 0)", "equivalent_wavevectors": 2, "frequency_cm-1": 18, "speed_km_per_s": 4.2, "lifetime_ps": 170, "percent_of_heat": 2.2}, {"branch": 3, "at": "q = (0, 0, 1/9)", "equivalent_wavevectors": 2, "frequency_cm-1": 24, "speed_km_per_s": 3.8, "lifetime_ps": 150, "percent_of_heat": 2.1}, {"branch": 3, "at": "q = (1/9, 1/9, −1/9)", "equivalent_wavevectors": 4, "frequency_cm-1": 28, "speed_km_per_s": 4.0, "lifetime_ps": 87, "percent_of_heat": 2.1}, {"branch": 3, "at": "q = (1/9, 0, −1/9)", "equivalent_wavevectors": 2, "frequency_cm-1": 23, "speed_km_per_s": 4.3, "lifetime_ps": 120, "percent_of_heat": 2.1}, {"branch": 3, "at": "q = (1/9, 0, 0)", "equivalent_wavevectors": 2, "frequency_cm-1": 23, "speed_km_per_s": 4.3, "lifetime_ps": 120, "percent_of_heat": 2.0}, {"branch": 3, "at": "q = (1/9, 1/9, 0)", "equivalent_wavevectors": 4, "frequency_cm-1": 28, "speed_km_per_s": 4.0, "lifetime_ps": 82, "percent_of_heat": 2.0}, {"branch": 3, "at": "q = (0, 1/9, 1/9)", "equivalent_wavevectors": 4, "frequency_cm-1": 32, "speed_km_per_s": 4.2, "lifetime_ps": 63, "percent_of_heat": 1.7}, {"branch": 1, "at": "q = (1/9, 1/9, 0)", "equivalent_wavevectors": 4, "frequency_cm-1": 14, "speed_km_per_s": 2.4, "lifetime_ps": 180, "percent_of_heat": 1.6}], "heat_capacity_weighted_anharmonic_linewidth_percent_of_frequency": 2.5, "cubic_forces_at_classical_thermal_displacements_percent_of_harmonic": 26, "four_phonon_percent_of_heat_carrying_phonons_scattering": 18, "tunnelling_percent_of_conductivity": 3}, "ground_state": {"method": "r²SCAN+rVV10", "program": "dft", "energy_above_hull_meV_per_atom": 12, "magnetic_order": "none"}, "notes_on_the_results": {"notes": ["The direction of the lowest principal value lies along b.", "The conductivity would be 23% higher without four-phonon scattering, and unchanged in the relaxation-time approximation.", "Our own correction for the longest sound waves, which phono3py's mesh samples poorly, gives 13% of the conductivity.", "Tunnelling isn't calculated again for the mean values without four-phonon scattering, with one isotope of each element and in grains, but is held at 0.14 W/(m K).", "By the fitted force constants, the lowest optical mode at Γ is 53 cm⁻¹, with 35% of its kinetic energy on Sb, 30% on Sn, 23% on Zn and 12% on As; and the lowest mode of the waves that double the cell, at q = (1, 0, 1/2), is 41 cm⁻¹, with 33% of its kinetic energy on Sb, 32% on Sn, 18% on Zn and 17% on As.", "A separate calculation of its harmonic spectrum, by frozen waves, found no imaginary mode at its own wavevectors.", "The remaining notes are on the crystal's structure and ground state.", "In r²SCAN+rVV10, a gap as narrow as this crystal's is often half the real one, or less."]}, "run_times": {"this_property": ["Drawing of randomly displaced supercells: 1 s on 4 vCPUs (AMD EPYC).", "r²SCAN+rVV10 single point, 182 runs: from 13 s (32 atoms, 16 k-points) to 74 s (40 atoms, 60 k-points) on 16 vCPUs (AMD EPYC), summing to 76 min.", "phono3py and FourPhonon, phonon Boltzmann transport with three-phonon scattering and randomly sampled four-phonon processes, after a fit of force constants to given forces (8 atoms, 1,458 three-phonon q-points): 10 min on 16 vCPUs (AMD EPYC).", "Together these used 23 vCPU-hours."]}}